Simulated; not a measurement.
{"formula": "LiNiPt2O6", "space_group": "C2/m", "property": "band gap", "method": {"name": "HSE06, without phonons or spin–orbit coupling, but for the values that name the coupling", "program": "dft", "known_error": "In our tests on 44 magnetic insulators of 3d metals, HSE06 missed the measured gap, mostly an edge of absorption, by 0.7 eV on average, and was usually too wide."}, "notes": ["Whether the gap is direct is judged in the zone of the magnetic cell, which is twice as large as the crystal's primitive cell and folds its bands.", "That is with the moments along c, and is only an estimate, since a magnet's band edges may be other states in the two methods.", "The remaining notes are on the crystal's structure and ground state.", "r²SCAN+U can choose the wrong magnetic order, or give one to a crystal that really has none."], "caution": "The crystal's structure or ground state is in some doubt; see the notes after the results.", "values": {"band_gap_eV": 2.04, "gap_type": "indirect", "least_direct_gap_eV": 2.22, "band_gap_with_spin_orbit_eV": 1.96, "sizes_of_the_largest_moments_within_atomic_spheres_μB": {"Ni": 0.98}}, "structure": {"cell": {"a": 5.313, "b": 9.024, "c": 5.158, "beta": 111.23}, "sites": [["Li", "2a", 0, 0, 0], ["Ni", "2d", 0, 0.5, 0.5], ["Pt", "4h", 0, 0.1673, 0.5], ["O", "4i", 0.2205, 0, 0.7184], ["O", "8j", 0.2375, 0.3434, 0.6991]], "relaxed_in": "r²SCAN+U (U = 2.4 eV on Ni)", "starting_structure": "a calculated one, made by putting other elements into a structure from the Materials Project or the Crystallography Open Database and relaxing it with the learned potential PET-OMat"}, "ground_state": {"method": "r²SCAN+U", "program": "dft", "energy_above_hull_meV_per_atom": 69, "band_gap_eV": 0.62, "band_gap_with_spin_orbit_eV": 0.54, "magnetic_order": "antiferromagnetic", "kind_of_order_is_decided_in_this_method": false}, "notes_on_the_results": {"notes": ["The gap with spin–orbit coupling is HSE06's, less the 0.08 eV that the coupling takes from the gap in r²SCAN+U on this structure.", "The remaining notes are on the crystal's structure and ground state.", "The magnetic order is undecided, since the lowest states are too close to rank with confidence.", "The gap depends on the order: in r²SCAN+U and on the same k-points, another state, with a net moment of 1.0 μB per formula unit, has a gap that is 0.19 eV narrower."]}, "run_times": {"this_property": ["HSE06 single point with band energies (20 atoms, 32 k-points, bands at 6 k-points, spin-polarised): 62 s on 16 vCPUs (Intel Xeon)."]}}